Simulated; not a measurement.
{"material": "amorphous Ga₀.₉Nb₀.₁O₁.₆ on Si", "family": "amorphous insulators on silicon, germanium and other cubic channels", "design": {"channel": "Si", "host": "Ga", "guest": "Nb", "share": 0.1, "nitrogen": 0}, "what": "one periodic stack of amorphous Ga₀.₉Nb₀.₁O₁.₆ and Si(001), with two interfaces", "formula": "Ga45Nb5O96Si88", "method": "A stack is periodic, with two abrupt interfaces on Si(001), and has no native oxide, interlayer, hydrogen or fixed charge. The insulator has just enough extra anions to take the electrons of the faces' cut bonds. The insulator was melted and quenched between the faces by the learned potential PET-MAD, with every mass set to 25 u, under restraints that keep the channel whole, its back bonds free of anions, the anions apart and the film unpolarised. Then r²SCAN relaxed it for up to about eight steps at one k-point, with the channel's inner planes held, and lined up the two sides by the potentials at their atoms. The insulator's edges are medians over 6 cells of the glass alone, which PET-MAD quenched and r²SCAN relaxed. They are from PBE0 with 1/ε∞ of exact exchange, in one snapshot of PET-MAD's zero-point and 300 K vibrations. The channel's edges are HSE06's at r²SCAN's lattice, with the valence edge raised as spin–orbit coupling raises r²SCAN's. The code is our DFT code, but for the channel's lattice and spin–orbit shift and the glass's ε∞, which are VASP's.", "check_against_measurements": {"summary": "This method failed its check, against internal photoemission from one group on 12 channels and photoemission from seven groups on silicon. Between channels, a change in the insulator's conduction edge over the channel's valence edge was 0.68 eV off (root mean square), where 0.5 was allowed and predicting no change gives 0.70. A change of insulator was 0.69 eV off for electrons, against 0.64, and 0.87 for holes, against 0.92. Without silica, both were about twice as far off as predicting no change. Against internal photoemission, the conduction edges of insulators other than silica lay 0.5 eV too low on silicon, on average, and 0.5 eV too high on germanium. Barriers for holes were 0.7 eV too high on average, and Al₂O₃'s and HfO₂'s on silicon 0.9 to 2.3 eV too high. Nine of the alloy channels weren't compared, SiGe among them. The channel's gap, which the barrier for electrons subtracts, is unchecked, as are the density, the permittivity and the bonds.", "properties": {}}, "caveats": ["The potential feels no long-range field, and it sets where the ions near the interface end up, and so the interface's dipole. Melting eight pairs again in r²SCAN moved their mean barriers by up to 0.7 eV, and the standard errors leave that out.", "A stack has a gap if r²SCAN gives it over 0.3 eV at its one k-point. The others are averaged in, and the mean is unsound if they are the majority.", "By our own rule, a cell is partly crystallised if its cations' strongest Bragg peak is over half a perfect crystal's. Glassy ones have 0.15 to 0.4 of it, and some lie between.", "The hybrid's gaps of these glasses can miss those of real films by about 2 eV either way. Silica's is 9.9 eV against a measured 8.9 (Afanas'ev and Stesmans, 2000)."], "this_stack": {"electron_barrier_ev": null, "hole_barrier_ev": null, "r2scan_gap_at_one_k_point_ev": 0.048}, "mean_of_all_stacks": {"electron_barrier_ev": null, "hole_barrier_ev": null, "percent_with_a_gap": 10.0}, "partly_crystallised": false, "strongest_bragg_peak_of_the_cations": 0.263, "mean_atom_of_the_channel_faces": {"bonds_to_insulator_anions": 2.0, "bonds_to_insulator_cations": 0.0, "bonds_along_the_face": 0.0, "share_with_under_four_bonds": 0.0}, "largest_force_left_ev_angstrom": 0.269, "quench_ps": 14.4, "structure_from_learned_potential": {"lattice_angstrom": [[10.88, 0.0, 0.0], [0.0, 10.88, 0.0], [0.0, 0.0, 32.973]], "sites_fractional": [["Si", 0.9832, 0.9872, 0.4108], ["Si", 0.2714, 0.2733, 0.4152], ["Si", 0.0241, 0.5271, 0.4222], ["Si", 0.2405, 0.7303, 0.4195], ["Si", 0.5266, 0.0152, 0.4118], ["Si", 0.7229, 0.2293, 0.4057], ["Si", 0.483, 0.4747, 0.412], ["Si", 0.7699, 0.7775, 0.4134], ["Si", 0.124, 0.3809, 0.3758], ["Si", 0.3748, 0.1246, 0.3738], ["Si", 0.1323, 0.8727, 0.3751], ["Si", 0.3754, 0.6249, 0.3737], ["Si", 0.6187, 0.3742, 0.3675], ["Si", 0.8737, 0.1233, 0.3685], ["Si", 0.6312, 0.8779, 0.3693], ["Si", 0.8787, 0.6251, 0.3764], ["Si", 0.0035, 0.2546, 0.3316], ["Si", 0.2502, 0.0004, 0.3319], ["Si", 0.0016, 0.7501, 0.3323], ["Si", 0.2487, 0.5016, 0.3315], ["Si", 0.495, 0.2458, 0.3289], ["Si", 0.7516, 0.9998, 0.3275], ["Si", 0.5003, 0.749, 0.3313], ["Si", 0.753, 0.5034, 0.3316], ["Si", 0.125, 0.125, 0.2887], ["Si", 0.375, 0.375, 0.2887], ["Si", 0.125, 0.625, 0.2887], ["Si", 0.375, 0.875, 0.2887], ["Si", 0.625, 0.125, 0.2887], ["Si", 0.875, 0.375, 0.2887], ["Si", 0.625, 0.625, 0.2887], ["Si", 0.875, 0.875, 0.2887], ["Si", 0.0, 0.0, 0.2475], ["Si", 0.25, 0.25, 0.2475], ["Si", 0.0, 0.5, 0.2475], ["Si", 0.25, 0.75, 0.2475], ["Si", 0.5, 0.0, 0.2475], ["Si", 0.75, 0.25, 0.2475], ["Si", 0.5, 0.5, 0.2475], ["Si", 0.75, 0.75, 0.2475], ["Si", 0.125, 0.375, 0.2062], ["Si", 0.375, 0.125, 0.2062], ["Si", 0.125, 0.875, 0.2062], ["Si", 0.375, 0.625, 0.2062], ["Si", 0.625, 0.375, 0.2062], ["Si", 0.875, 0.125, 0.2062], ["Si", 0.625, 0.875, 0.2062], ["Si", 0.875, 0.625, 0.2062], ["Si", 0.0, 0.25, 0.165], ["Si", 0.25, 0.0, 0.165], ["Si", 0.0, 0.75, 0.165], ["Si", 0.25, 0.5, 0.165], ["Si", 0.5, 0.25, 0.165], ["Si", 0.75, 0.0, 0.165], ["Si", 0.5, 0.75, 0.165], ["Si", 0.75, 0.5, 0.165], ["Si", 0.125, 0.125, 0.1237], ["Si", 0.375, 0.375, 0.1237], ["Si", 0.125, 0.625, 0.1237], ["Si", 0.375, 0.875, 0.1237], ["Si", 0.625, 0.125, 0.1237], ["Si", 0.875, 0.375, 0.1237], ["Si", 0.625, 0.625, 0.1237], ["Si", 0.875, 0.875, 0.1237], ["Si", 1.0, 0.0028, 0.0818], ["Si", 0.2458, 0.2513, 0.0832], ["Si", 0.9994, 0.5022, 0.0814], ["Si", 0.2503, 0.7471, 0.0819], ["Si", 0.5072, 0.9955, 0.083], ["Si", 0.7512, 0.2452, 0.0817], ["Si", 0.5012, 0.5009, 0.0813], ["Si", 0.7527, 0.7435, 0.0814], ["Si", 0.1209, 0.3743, 0.0405], ["Si", 0.3772, 0.1242, 0.0465], ["Si", 0.127, 0.8771, 0.042], ["Si", 0.3731, 0.6229, 0.0388], ["Si", 0.6255, 0.3696, 0.0411], ["Si", 0.8751, 0.1222, 0.038], ["Si", 0.6282, 0.8661, 0.0402], ["Si", 0.875, 0.6206, 0.0369], ["Si", 0.9765, 0.2742, 0.9977], ["Si", 0.2748, 0.9884, 0.0045], ["Si", 0.9926, 0.7685, 0.9991], ["Si", 0.27, 0.4707, 0.9993], ["Si", 0.4769, 0.2598, 0.0031], ["Si", 0.7761, 0.9645, 0.9992], ["Si", 0.4745, 0.7724, 0.9983], ["Si", 0.7602, 0.4729, 0.9969], ["O", 0.996, 0.6115, 0.884], ["Ga", 0.944, 0.7188, 0.8378], ["Ga", 0.2578, 0.0178, 0.9119], ["O", 0.2284, 0.5028, 0.9531], ["Ga", 0.1645, 0.7708, 0.6965], ["Ga", 0.7024, 0.0171, 0.9054], ["Ga", 0.7015, 0.2475, 0.6523], ["O", 0.9569, 0.2866, 0.7545], ["O", 0.5593, 0.6226, 0.6153], ["O", 0.4395, 0.0096, 0.618], ["O", 0.7039, 0.0031, 0.9592], ["O", 0.2224, 0.3147, 0.8835], ["Ga", 0.6796, 0.1444, 0.7921], ["O", 0.4197, 0.9426, 0.5322], ["O", 0.7451, 0.321, 0.5234], ["O", 0.9289, 0.461, 0.568], ["Ga", 0.2086, 0.7585, 0.6063], ["O", 0.107, 0.2398, 0.8115], ["Ga", 0.5168, 0.7755, 0.9015], ["O", 0.4512, 0.3606, 0.7303], ["O", 0.6791, 0.4172, 0.7693], ["Ga", 0.0381, 0.9049, 0.7662], ["Ga", 0.8824, 0.4354, 0.6258], ["Ga", 0.4829, 0.6161, 0.5621], ["O", 0.2369, 0.1218, 0.7526], ["O", 0.7986, 0.3527, 0.6797], ["Ga", 0.6247, 0.3451, 0.5621], ["Ga", 0.7846, 0.0386, 0.714], ["Ga", 0.4946, 0.2219, 0.908], ["Nb", 0.2624, 0.1837, 0.8324], ["O", 0.0633, 0.1002, 0.6808], ["O", 0.1313, 0.6308, 0.4285], ["O", 0.3757, 0.366, 0.992], ["O", 0.2883, 0.7629, 0.6601], ["O", 0.706, 0.8935, 0.7334], ["O", 0.1245, 0.0867, 0.882], ["Ga", 0.8904, 0.9346, 0.4876], ["O", 0.5573, 0.5264, 0.4497], ["O", 0.789, 0.2887, 0.4443], ["O", 0.8628, 0.064, 0.8898], ["O", 0.1871, 0.8705, 0.7414], ["O", 0.099, 0.5119, 0.7919], ["Ga", 0.8121, 0.3524, 0.7338], ["Ga", 0.3262, 0.979, 0.7535], ["O", 0.0709, 0.7239, 0.9586], ["O", 0.9157, 0.015, 0.7491], ["O", 0.8267, 0.5927, 0.6452], ["O", 0.5062, 0.725, 0.9529], ["O", 0.3462, 0.6735, 0.5906], ["Ga", 0.9638, 0.148, 0.7876], ["O", 0.3308, 0.4957, 0.6628], ["O", 0.5499, 0.725, 0.6842], ["O", 0.0107, 0.0413, 0.4568], ["Ga", 0.4137, 0.6495, 0.6467], ["Ga", 0.6815, 0.6876, 0.6466], ["Ga", 0.7364, 0.8615, 0.7903], ["O", 0.8427, 0.8591, 0.8336], ["O", 0.4447, 0.9948, 0.7073], ["O", 0.5152, 0.1946, 0.9614], ["O", 0.0694, 0.67, 0.6101], ["O", 0.6488, 0.1744, 0.8894], ["O", 0.8697, 0.3746, 0.9845], ["O", 0.179, 0.3557, 0.7192], ["Ga", 0.7559, 0.565, 0.7811], ["Ga", 0.7875, 0.974, 0.6152], ["Ga", 0.6357, 0.6243, 0.4845], ["O", 0.2115, 0.221, 0.4558], ["Ga", 0.899, 0.4796, 0.8712], ["O", 0.0223, 0.8386, 0.6733], ["O", 0.2582, 0.8485, 0.9103], ["O", 0.4701, 0.3959, 0.9025], ["O", 0.4353, 0.7812, 0.8486], ["Ga", 0.4055, 0.3492, 0.6771], ["O", 0.7111, 0.7485, 0.4568], ["O", 0.7223, 0.179, 0.7392], ["O", 0.3399, 0.3099, 0.8093], ["O", 0.2339, 0.0588, 0.9637], ["O", 0.7437, 0.4067, 0.8792], ["O", 0.3437, 0.0303, 0.8147], ["O", 0.9548, 0.319, 0.8782], ["Ga", 0.0583, 0.972, 0.5575], ["O", 0.1433, 0.0917, 0.5344], ["O", 0.2604, 0.6038, 0.8844], ["O", 0.3758, 0.8837, 0.992], ["O", 0.5566, 0.2367, 0.8114], ["O", 0.8812, 0.8795, 0.4299], ["O", 0.577, 0.9244, 0.8846], ["O", 0.5203, 0.4636, 0.5479], ["Ga", 0.9394, 0.7223, 0.6381], ["O", 0.0362, 0.4074, 0.6458], ["Ga", 0.4803, 0.9319, 0.8264], ["O", 0.9729, 0.8622, 0.5272], ["O", 0.7687, 0.0399, 0.4976], ["O", 0.7905, 0.8177, 0.6371], ["Ga", 0.1524, 0.4725, 0.676], ["O", 0.5177, 0.7094, 0.5155], ["O", 0.8862, 0.8676, 0.9856], ["O", 0.7469, 0.0774, 0.6601], ["O", 0.9613, 0.2647, 0.5029], ["O", 0.0551, 0.8231, 0.8684], ["O", 0.6681, 0.9684, 0.5778], ["O", 0.8647, 0.5339, 0.7399], ["Ga", 0.4281, 0.838, 0.4888], ["Nb", 0.5012, 0.3734, 0.7826], ["Ga", 0.1813, 0.1873, 0.7046], ["O", 0.3086, 0.21, 0.668], ["O", 0.1112, 0.6134, 0.7074], ["Ga", 0.5323, 0.6604, 0.8272], ["O", 0.7652, 0.5608, 0.5122], ["O", 0.6882, 0.5182, 0.9569], ["O", 0.6238, 0.1266, 0.4222], ["O", 0.5371, 0.1983, 0.5612], ["Ga", 0.0622, 0.985, 0.6432], ["O", 0.7369, 0.3374, 0.6064], ["O", 0.0408, 0.2263, 0.9571], ["O", 0.8524, 0.5752, 0.8262], ["Ga", 0.0942, 0.1665, 0.4894], ["O", 0.8233, 0.1811, 0.8189], ["O", 0.3703, 0.1246, 0.885], ["O", 0.4458, 0.8589, 0.7694], ["O", 0.9788, 0.4929, 0.4676], ["Nb", 0.5135, 0.0327, 0.5679], ["O", 0.6318, 0.9879, 0.8068], ["O", 0.2961, 0.7745, 0.4622], ["Ga", 0.5391, 0.8532, 0.7216], ["Ga", 0.0821, 0.243, 0.9053], ["Ga", 0.4371, 0.0983, 0.6636], ["Ga", 0.0164, 0.5984, 0.7543], ["Nb", 0.1485, 0.7144, 0.9065], ["O", 0.4922, 0.9409, 0.4515], ["O", 0.9837, 0.7482, 0.7797], ["Ga", 0.8059, 0.1966, 0.4904], ["O", 0.5959, 0.6328, 0.8796], ["O", 0.9452, 0.0127, 0.6025], ["O", 0.1643, 0.922, 0.6013], ["Nb", 0.884, 0.4399, 0.516], ["O", 0.4703, 0.5234, 0.8062], ["O", 0.6574, 0.7037, 0.7898], ["O", 0.5341, 0.244, 0.6592], ["Ga", 0.1071, 0.3629, 0.7706], ["Ga", 0.8017, 0.2359, 0.8727], ["Ga", 0.9817, 0.9781, 0.8614], ["O", 0.0481, 0.0103, 0.8104], ["Ga", 0.3023, 0.4505, 0.9052], ["Ga", 0.6204, 0.4872, 0.9077], ["O", 0.3784, 0.3748, 0.4264]]}, "structure_after_r2scan": {"lattice_angstrom": [[10.88, 0.0, 0.0], [0.0, 10.88, 0.0], [0.0, 0.0, 32.973]], "sites_fractional": [["Si", 0.9798, 0.9952, 0.4099], ["Si", 0.2754, 0.2796, 0.4172], ["Si", 0.0221, 0.5264, 0.422], ["Si", 0.2345, 0.732, 0.4174], ["Si", 0.5266, 0.0161, 0.4112], ["Si", 0.7247, 0.2286, 0.4055], ["Si", 0.483, 0.4827, 0.4102], ["Si", 0.7695, 0.7801, 0.4115], ["Si", 0.1238, 0.3806, 0.377], ["Si", 0.3734, 0.1272, 0.3752], ["Si", 0.1283, 0.8768, 0.3749], ["Si", 0.3702, 0.6268, 0.3724], ["Si", 0.6192, 0.3752, 0.3682], ["Si", 0.8724, 0.126, 0.3667], ["Si", 0.6263, 0.8764, 0.3688], ["Si", 0.8768, 0.6232, 0.3768], ["Si", 0.0049, 0.2558, 0.3311], ["Si", 0.2508, 0.0018, 0.332], ["Si", 0.0007, 0.7507, 0.3325], ["Si", 0.2465, 0.5, 0.3312], ["Si", 0.4953, 0.2459, 0.3296], ["Si", 0.7506, 0.9985, 0.3274], ["Si", 0.4979, 0.7475, 0.3304], ["Si", 0.752, 0.5025, 0.3314], ["Si", 0.125, 0.125, 0.2887], ["Si", 0.375, 0.375, 0.2887], ["Si", 0.125, 0.625, 0.2887], ["Si", 0.375, 0.875, 0.2887], ["Si", 0.625, 0.125, 0.2887], ["Si", 0.875, 0.375, 0.2887], ["Si", 0.625, 0.625, 0.2887], ["Si", 0.875, 0.875, 0.2887], ["Si", 0.0, 0.0, 0.2475], ["Si", 0.25, 0.25, 0.2475], ["Si", 0.0, 0.5, 0.2475], ["Si", 0.25, 0.75, 0.2475], ["Si", 0.5, 0.0, 0.2475], ["Si", 0.75, 0.25, 0.2475], ["Si", 0.5, 0.5, 0.2475], ["Si", 0.75, 0.75, 0.2475], ["Si", 0.125, 0.375, 0.2062], ["Si", 0.375, 0.125, 0.2062], ["Si", 0.125, 0.875, 0.2062], ["Si", 0.375, 0.625, 0.2062], ["Si", 0.625, 0.375, 0.2062], ["Si", 0.875, 0.125, 0.2062], ["Si", 0.625, 0.875, 0.2062], ["Si", 0.875, 0.625, 0.2062], ["Si", 0.0, 0.25, 0.165], ["Si", 0.25, 0.0, 0.165], ["Si", 0.0, 0.75, 0.165], ["Si", 0.25, 0.5, 0.165], ["Si", 0.5, 0.25, 0.165], ["Si", 0.75, 0.0, 0.165], ["Si", 0.5, 0.75, 0.165], ["Si", 0.75, 0.5, 0.165], ["Si", 0.125, 0.125, 0.1237], ["Si", 0.375, 0.375, 0.1237], ["Si", 0.125, 0.625, 0.1237], ["Si", 0.375, 0.875, 0.1237], ["Si", 0.625, 0.125, 0.1237], ["Si", 0.875, 0.375, 0.1237], ["Si", 0.625, 0.625, 0.1237], ["Si", 0.875, 0.875, 0.1237], ["Si", 0.0026, 0.0019, 0.0829], ["Si", 0.2455, 0.2518, 0.0834], ["Si", 0.998, 0.5038, 0.0813], ["Si", 0.25, 0.748, 0.0817], ["Si", 0.5063, 0.9963, 0.0829], ["Si", 0.7502, 0.2478, 0.0821], ["Si", 0.5016, 0.5007, 0.0811], ["Si", 0.7504, 0.7464, 0.0808], ["Si", 0.1213, 0.3762, 0.0408], ["Si", 0.3768, 0.1254, 0.0463], ["Si", 0.1268, 0.8782, 0.0413], ["Si", 0.3748, 0.6254, 0.0387], ["Si", 0.6249, 0.37, 0.0399], ["Si", 0.8808, 0.1265, 0.0412], ["Si", 0.6276, 0.8715, 0.0387], ["Si", 0.8731, 0.6231, 0.0363], ["Si", 0.9759, 0.2768, 0.9991], ["Si", 0.2748, 0.9903, 0.0044], ["Si", 0.9871, 0.7741, 0.9994], ["Si", 0.2712, 0.4725, 0.0006], ["Si", 0.475, 0.2601, 0.0025], ["Si", 0.7815, 0.9777, 0.0021], ["Si", 0.4733, 0.7756, 0.9976], ["Si", 0.7606, 0.4746, 0.9965], ["O", 0.9921, 0.6187, 0.8809], ["Ga", 0.9324, 0.7285, 0.8357], ["Ga", 0.2592, 0.027, 0.9124], ["O", 0.2257, 0.5067, 0.9546], ["Ga", 0.1486, 0.7924, 0.6959], ["Ga", 0.7193, 0.0306, 0.9109], ["Ga", 0.6721, 0.2565, 0.6527], ["O", 0.9613, 0.2815, 0.7472], ["O", 0.5487, 0.6281, 0.6134], ["O", 0.4073, 0.0223, 0.615], ["O", 0.7273, 0.0512, 0.9641], ["O", 0.2216, 0.3274, 0.8851], ["Ga", 0.666, 0.1536, 0.7916], ["O", 0.401, 0.9464, 0.5297], ["O", 0.7418, 0.3147, 0.5228], ["O", 0.9174, 0.4584, 0.5687], ["Ga", 0.1958, 0.7549, 0.6057], ["O", 0.1066, 0.2327, 0.8113], ["Ga", 0.5414, 0.7843, 0.9027], ["O", 0.4339, 0.3823, 0.7281], ["O", 0.6698, 0.4289, 0.7656], ["Ga", 0.0046, 0.8981, 0.7693], ["Ga", 0.8647, 0.4277, 0.6255], ["Ga", 0.4752, 0.6205, 0.5606], ["O", 0.1916, 0.1714, 0.7365], ["O", 0.7827, 0.3545, 0.6784], ["Ga", 0.6155, 0.3459, 0.5587], ["Ga", 0.7661, 0.048, 0.7115], ["Ga", 0.4965, 0.2254, 0.9071], ["Nb", 0.2575, 0.2102, 0.836], ["O", 0.0284, 0.1124, 0.6664], ["O", 0.1274, 0.6318, 0.4284], ["O", 0.376, 0.3683, 0.9907], ["O", 0.2726, 0.7815, 0.6582], ["O", 0.6712, 0.9115, 0.7293], ["O", 0.1279, 0.1023, 0.8823], ["Ga", 0.8335, 0.8948, 0.4853], ["O", 0.5622, 0.5541, 0.4438], ["O", 0.792, 0.2833, 0.4448], ["O", 0.8699, 0.0812, 0.8874], ["O", 0.1537, 0.9036, 0.7379], ["O", 0.1156, 0.478, 0.7845], ["Ga", 0.8118, 0.3575, 0.7323], ["Ga", 0.279, 0.0238, 0.7464], ["O", 0.0632, 0.7297, 0.9576], ["O", 0.8979, 0.0158, 0.7457], ["O", 0.8135, 0.592, 0.6442], ["O", 0.5024, 0.7258, 0.9518], ["O", 0.3382, 0.686, 0.5879], ["Ga", 0.9536, 0.1509, 0.7833], ["O", 0.3136, 0.5209, 0.6565], ["O", 0.5296, 0.7474, 0.6791], ["O", 0.0073, 0.06, 0.4526], ["Ga", 0.403, 0.6675, 0.6447], ["Ga", 0.6688, 0.6942, 0.6444], ["Ga", 0.7057, 0.8701, 0.7851], ["O", 0.8402, 0.8629, 0.8166], ["O", 0.4038, 0.0213, 0.7034], ["O", 0.5068, 0.1923, 0.9601], ["O", 0.0751, 0.6432, 0.6225], ["O", 0.6495, 0.1759, 0.8882], ["O", 0.8695, 0.3755, 0.9841], ["O", 0.1796, 0.3857, 0.7051], ["Ga", 0.7503, 0.5734, 0.7788], ["Ga", 0.7637, 0.9765, 0.613], ["Ga", 0.6354, 0.6314, 0.4848], ["O", 0.2192, 0.231, 0.4592], ["Ga", 0.8943, 0.4865, 0.8691], ["O", 0.0071, 0.8475, 0.6679], ["O", 0.2397, 0.8608, 0.9063], ["O", 0.4679, 0.4001, 0.9018], ["O", 0.4506, 0.8116, 0.8477], ["Ga", 0.3566, 0.3693, 0.6788], ["O", 0.7275, 0.764, 0.4606], ["O", 0.7115, 0.1892, 0.7383], ["O", 0.3286, 0.3256, 0.8047], ["O", 0.2346, 0.0652, 0.9639], ["O", 0.7401, 0.4115, 0.877], ["O", 0.3185, 0.0595, 0.8044], ["O", 0.9541, 0.3282, 0.8767], ["Ga", 0.0248, 0.9587, 0.5478], ["O", 0.1244, 0.0764, 0.5315], ["O", 0.2531, 0.6138, 0.8851], ["O", 0.3744, 0.8865, 0.9893], ["O", 0.547, 0.2546, 0.8091], ["O", 0.875, 0.8877, 0.4263], ["O", 0.6455, 0.9011, 0.8904], ["O", 0.5182, 0.471, 0.5442], ["Ga", 0.9288, 0.7174, 0.6403], ["O", 0.0191, 0.395, 0.6482], ["Ga", 0.443, 0.9415, 0.8118], ["O", 0.9447, 0.8404, 0.5207], ["O", 0.7606, 0.0354, 0.4996], ["O", 0.7813, 0.8184, 0.6345], ["Ga", 0.1297, 0.514, 0.6636], ["O", 0.5152, 0.7161, 0.5147], ["O", 0.8828, 0.8749, 0.9848], ["O", 0.725, 0.0839, 0.6574], ["O", 0.9604, 0.2642, 0.5043], ["O", 0.0296, 0.8351, 0.8697], ["O", 0.6368, 0.958, 0.5787], ["O", 0.869, 0.5323, 0.7412], ["Ga", 0.421, 0.8414, 0.4868], ["Nb", 0.493, 0.3915, 0.7795], ["Ga", 0.1262, 0.2322, 0.6826], ["O", 0.2768, 0.2333, 0.655], ["O", 0.0965, 0.6333, 0.7057], ["Ga", 0.5233, 0.6723, 0.827], ["O", 0.7609, 0.5568, 0.5104], ["O", 0.6922, 0.5204, 0.9552], ["O", 0.6271, 0.1241, 0.4216], ["O", 0.5272, 0.1995, 0.5589], ["Ga", 0.0347, 0.9862, 0.6332], ["O", 0.7157, 0.3403, 0.606], ["O", 0.0385, 0.2275, 0.9577], ["O", 0.8405, 0.5833, 0.8254], ["Ga", 0.0928, 0.1658, 0.4872], ["O", 0.8147, 0.1954, 0.8151], ["O", 0.3726, 0.1263, 0.8823], ["O", 0.4069, 0.8728, 0.7615], ["O", 0.9756, 0.4916, 0.4676], ["Nb", 0.4905, 0.0362, 0.5663], ["O", 0.6052, 0.998, 0.804], ["O", 0.2919, 0.7769, 0.4601], ["Ga", 0.5036, 0.8788, 0.7154], ["Ga", 0.0772, 0.2568, 0.9069], ["Ga", 0.4037, 0.1226, 0.6583], ["Ga", 0.0295, 0.584, 0.7553], ["Nb", 0.1358, 0.7234, 0.9055], ["O", 0.4996, 0.9402, 0.4518], ["O", 0.0143, 0.7331, 0.7835], ["Ga", 0.8102, 0.1877, 0.4901], ["O", 0.5837, 0.6329, 0.8782], ["O", 0.9154, 0.0105, 0.5934], ["O", 0.1239, 0.8995, 0.5931], ["Nb", 0.8797, 0.4343, 0.5154], ["O", 0.4581, 0.5378, 0.8046], ["O", 0.6426, 0.7073, 0.7865], ["O", 0.5064, 0.2591, 0.6605], ["Ga", 0.1355, 0.3313, 0.7601], ["Ga", 0.8001, 0.2429, 0.8701], ["Ga", 0.9964, 0.9998, 0.8628], ["O", 0.0339, 0.0162, 0.8084], ["Ga", 0.3036, 0.4646, 0.9074], ["Ga", 0.6183, 0.4904, 0.9071], ["O", 0.3836, 0.3815, 0.4278]]}, "definitions": "The barrier for holes is the channel's valence edge less the insulator's, and that for electrons is the insulator's conduction edge less the channel's. By our own rule, the glass's valence edge passes over one filled level for every 20 anions, which in oxides usually puts it 0.2 to 0.7 eV under the highest, and with nitrogen can put it further. Its conduction edge passes over up to as many empty levels that are spread over fewer than ten atoms.", "notes_on_the_results": {"why_null": "Most of this design's stacks have no gap, so charge can cross their interfaces and pin the line-up. The mean barriers are left null, as are those of each stack with no gap."}, "run_times": ["r²SCAN and HSE06 on the channel's crystal in our DFT code (8 atoms): 26 s on 16 vCPUs (Intel Xeon).", "melt, quench and vibrations of the glass with PET-MAD, 6 runs (120 atoms): 2,551 to 3,313 s each on 4 vCPUs (AMD EPYC).", "r²SCAN relaxation of the glass in our DFT code, 6 runs (120 atoms): 232 to 789 s each on 16 vCPUs (AMD EPYC, Intel Xeon).", "levels of the glass in our DFT code, once with HSE06 and twice with dielectric-dependent PBE0, 6 runs (120 atoms): 422 to 808 s each on 16 vCPUs (AMD EPYC, Intel Xeon).", "melt and quench of the insulator on the channel with PET-MAD, 10 runs (234 atoms): 780 to 1,515 s each on 16 vCPUs (AMD EPYC, Intel Xeon).", "r²SCAN relaxation of the stack in our DFT code, 10 runs (234 atoms): 126 to 270 s each on 16 vCPUs (AMD EPYC, Intel Xeon)."]}